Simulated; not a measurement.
{"fragment": "MoO2(CH3)Cl", "formula": "MoCH3O2Cl", "face": "Mo(321)", "about": "Part of a network of reactions for the thermal atomic layer deposition of Mo on itself. The slab was cut from the crystal at rev-vdW-DF2's lattice (a = 3.149 Å), and is 8.2 Å thick, with its lowest 45% of atoms held. It has narrow (110) terraces, between close-packed steps. In rev-vdW-DF2's tests of this slab with Cl, CO and an adatom, a finer k-mesh than the energies' moved an energy of adsorption by up to 0.02 eV (0.9%), a wider cell (where the site was the same) by 0.010 eV (0.5%), and more held layers by 0.007 eV (0.4%), where the percentages are of those energies' mean size.", "method": "Plane-wave PAW DFT. rev-vdW-DF2 made the structures and vibrations, from starts that learned potentials proposed, and r²SCAN+rVV10, optB88-vdW and RPBE are single points on those structures. optB88-vdW is close kin to rev-vdW-DF2, so their agreement shows little, and RPBE has no dispersion, so it binds large fragments too weakly. A star marks what is adsorbed. Each fragment is alone in its cell on a clean face, where a film that grows is crowded and rough. Energies are electronic, with no zero-point energy unless they say so. The slab is Mo66, with its lowest 30 atoms held, in a cell of 1.11 nm² by 25 Å, with a dipole correction. Its k-mesh is 2×2 shifted for structures and 3×3 for energies, which are extrapolated from a Gaussian smearing of 0.2 eV. Each energy had a search for lower electronic states. rev-vdW-DF2's also tested for a magnet, and the other methods have spin only where it found one. Free molecules and solids were relaxed in rev-vdW-DF2 too, in cells and meshes of their own, and each method has one cutoff for them and the slab. Atoms count as bonded within 1.22 times the sum of their covalent radii plus 0.1 Å, and hollows of different stacking aren't told apart. Wavenumbers are with the slab held still, so by the reduced mass the stretch of a bond to one of its atoms is too low, by up to about half where that atom is much the lighter.", "search": "The learned potential PET-MAD relaxed 112 starts, which were made by docking it at random sites. It then tried 96 changes to the lowest. Another learned potential relaxed 144 more starts. DFT relaxed 5 of the proposed structures.", "known_errors": ["Against 9 binding energies of H, O and small molecules on Ru, Rh and Ir, derived from measurements, the mean absolute error was 0.33 eV (29% of the mean size) in rev-vdW-DF2, 0.49 (43%) in r²SCAN+rVV10, 0.33 (29%) in optB88-vdW and 0.29 (25%) in RPBE. In rev-vdW-DF2, all of them were too strong. RPBE's error is mostly that of NH₃ and two alkanes, which it binds too weakly or not at all. In rev-vdW-DF2, 7 differences between them of over 0.2 eV (0.61 on average) were 25% off, and 100% had the right sign. So rev-vdW-DF2 missed our pass mark (0.2 eV and 25%, with differences under 50% off and 85% right in sign). Trends between faces are barely tested. No measured case had a halogen, a precursor or a large ligand, or was on Mo or a compound.", "In all 26 whole reactions that were checked against tabulated enthalpies (of metal halides, carbonyls and RuO₄), all four methods put the way from the gaseous precursor to the film too far uphill, by a mean 1.6 to 1.9 eV a molecule (47% to 57% of the mean size). Their spread doesn't show this error, and how it's shared among the steps is unknown.", "A random 75 early fragments were searched again, about three times as hard and from another seed. In rev-vdW-DF2 that found a state over 0.1 eV lower (3% of a mean formation energy) in 6 of them, by at most 0.8 eV. The larger ones among them had had about 50 to 65 starts on PET-MAD, where later ones have 112."], "first_starts_that_became_something_else_on_PET-MAD": {"MoO2(CH3)* + Cl*": 32, "MoO(CH3)Cl* + O*": 5, "MoO2* + CH3* + Cl*": 2, "MoO2Cl* + CH3*": 1, "others": 2}, "formation_energy_eV": {"reaction": "Mo(solid) + CH4(g) + HCl(g) + 2 H2O(g) → MoO2(CH3)Cl* + 3 H2(g)", "rev-vdW-DF2": -4.64, "r²SCAN+rVV10": -5.04, "optB88-vdW": -4.81, "RPBE": -2.74, "range": "2.30 eV, 53% of their mean size (0.40 eV without RPBE)", "signs": "agree"}, "in_rev-vdW-DF2": {"bonded": "Mo to 6 Mo; C to 1 Mo; H to 1 Mo; Cl to 2 Mo; O to 3 Mo; O to 2 Mo", "bonds_to_the_slab_Å": {"Mo1–Mo(s)": [2.62, 2.68, 2.73, 2.9, 3.09, 3.2], "C2–Mo(s)": [2.49], "H4–Mo(s)": [2.04], "Cl6–Mo(s)": [2.49, 2.9], "O7–Mo(s)": [2.04, 2.1, 2.26], "O8–Mo(s)": [1.97, 2.14]}, "own_bonds_Å": {"Mo1–C2": 2.19, "C2–H3": 1.1, "C2–H4": 1.16, "C2–H5": 1.11, "Mo1–Cl6": 2.55, "Mo1–O7": 2.19, "Mo1–O8": 2.05}, "bader_charge_e": -2.22, "bader_charges_e": {"Mo1": 1.01, "C2": -0.45, "H3": 0.03, "H4": -0.06, "H5": 0.02, "Cl6": -0.59, "O7": -1.11, "O8": -1.06}, "work_function_eV": {"clean": 4.45, "with_it": 4.4}, "d_band_centre_of_the_bonded_atoms_when_clean_eV": -0.19, "largest_move_of_a_slab_atom_Å": 0.22, "wavenumbers_cm-1": "47 122 132 157 173 186 216 230 241 272 291 396 413 453 488 517 610 721 1242 1277 1416 2346 2889 2971", "poses_and_their_eV_above_it_on_the_structures_mesh": [["Mo to 6 Mo; C to 1 Mo; H to 1 Mo; Cl to 1 Mo; O to 3 Mo; O to 2 Mo", 0.0], ["Mo to 6 Mo; C to 1 Mo; H to 1 Mo; Cl to 2 Mo; O to 3 Mo; O to 2 Mo", 0.0], ["Mo to 6 Mo; C to 1 Mo; H to 1 Mo; Cl to 2 Mo; O to 2 Mo (×2)", 0.0], ["Mo to 6 Mo; C to 1 Mo; H to 1 Mo; Cl to 1 Mo; O to 2 Mo; O to 3 Mo", 0.02], ["Mo to 6 Mo; C to 2 Mo; H to 1 Mo; Cl to 1 Mo; O to 2 Mo (×2)", 0.15]], "structure_Å": "Mo1 0.00 0.00 0.88; C2 -0.60 1.93 1.75; H3 -1.63 1.81 2.11; H4 -0.60 3.03 1.40; H5 0.09 1.99 2.61; Cl6 2.45 0.13 1.56; O7 0.67 -2.08 0.72; O8 -1.78 -0.78 1.54; Mo(s) 0.98 -1.45 -1.43; Mo(s) -1.07 0.42 -1.47; Mo(s) -0.08 2.74 -0.55; Mo(s) 1.96 1.04 -0.71; Mo(s) -3.10 -0.30 0.15; Mo(s) -1.25 -2.22 0.05; Mo(s) 3.93 -0.89 -0.71; Mo(s) 0.97 -4.04 0.03"}, "run_times": ["a search for a fragment's poses with the learned potential PET-MAD (74 atoms): 532 s on 16 vCPUs (AMD EPYC).", "relaxations with a learned potential, and not DFT (74 atoms): 29 s on one shared H100.", "rev-vdW-DF2 relaxation of a slab, 6 runs (66 to 74 atoms): 29 to 828 s each on 16 vCPUs (AMD EPYC, Intel Xeon).", "rev-vdW-DF2 single point on a slab, with a search for lower electronic states, 4 runs (66 to 74 atoms): 16 to 393 s each on 16 vCPUs (AMD EPYC).", "r²SCAN+rVV10 single point on a slab, with a search for lower electronic states, 2 runs (66 to 74 atoms): 117 to 1,022 s each on 16 vCPUs (AMD EPYC, Intel Xeon).", "optB88-vdW single point on a slab, with a search for lower electronic states, 2 runs (66 to 74 atoms): 36 to 179 s each on 16 vCPUs (AMD EPYC, Intel Xeon).", "RPBE single point on a slab, with a search for lower electronic states, 2 runs (66 to 74 atoms): 34 to 103 s each on 16 vCPUs (AMD EPYC, Intel Xeon).", "rev-vdW-DF2 force constants of an adsorbate by finite differences in the DFT code, 2 runs (74 atoms): 551 to 1,271 s each on 16 vCPUs (Intel Xeon)."]}